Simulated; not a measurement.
{"material": "amorphous SiO₂/largely crystalline HfO₂ with an oxide layer of 75% Al and 25% P", "family": "dipole layers between amorphous silica and largely crystalline hafnia", "design": {"dopant": "Al", "codopant": "P", "share": 25}, "added_cations_1e14_per_cm2": {"Al": 5.44, "P": 1.81}, "method": "Learned potentials made this structure. NEP89 quenched the two films, and PET-MAD relaxed them, and then, with every mass set to 25 u, melted the middle of the stack at 5000 K, held it at 3200 K for 4.5 ps, cooled it to 1400 K in 9 ps and then to 100 K, and relaxed it. r²SCAN at 500 eV (PAW, Γ point, dipole correction) then relaxed it for up to 12 steps, towards 0.12 eV/Å. Atoms tagged 0 stayed where the potentials put them, and those tagged 2 moved as one body. The undoped stacks' and crystalline oxides' values were calculated beforehand in the DFT code, with the same PAW files. A threshold shift is the vacuum step of a blank, which is the same stack with a layer of HfO₂, less this stack's. In trials with P alone, no chain of bonds joined the silica to the hafnia in 3 of 16 cells. The shift of such a cell is that of two separate faces with the oxide between them, and not of a bonded gate stack.", "check_against_measurements": "This method missed its check: for six elements, differences between mean shifts were 0.32 V off, where 0.25 was allowed and predicting no change gives 0.44. That supports a large change's direction, and not its size. The other quantities are unchecked. Measured with Al alone, in other stacks: +40 mV for each 10¹⁴/cm² (Suarez-Segovia et al., IEEE Electron Device Letters), and +0.12 V for 0.56 nm of its oxide (Zheng et al., IEEE Transactions on Electron Devices, 2022). No measured shift was compared for P.", "limits": "There is no silicon channel, gate metal or fixed charge, and the layer was put at the interface by hand. The potentials have no explicit long-range electrostatics. PET-MAD's energies favour large dipoles more than r²SCAN's do, so it probably exaggerates differences between layers. The slab's free faces can set its gap. The melt's height is fixed by an assumed volume for each oxide, which the added thickness mostly repeats.", "note": "This is one small glass. Its step scatters from glass to glass by 0.6 to 1.2 V, depending on the layer, so only the mean of many is a prediction. A state's shares are as the DFT code divides it among the atoms, and another division would give other shares.", "zero_of_the_shifts": "The blank only adds HfO₂ to HfO₂, which should shift nothing, yet its vacuum step lies 0.26 ± 0.05 V from that of the stack with no layer, for an unknown cause. So the zero of these shifts is unsure by about that much, and those from the blank were mostly more negative than the measured ones.", "threshold_shift_of_all_cells_V": {"mean": 0.041, "standard_error": 0.094, "cells": 127, "mean_from_the_stack_with_no_layer": 0.302}, "r2SCAN": {"vacuum_step_hafnia_less_silica_eV": -0.147, "slab_gap_eV": 1.421, "highest_filled_state_shares": {"Si": 0.02, "O": 0.95, "Hf": 0.01, "Al": 0.02, "P": 0.0}, "lowest_empty_state_shares": {"Si": 0.58, "O": 0.42, "Hf": 0.0, "Al": 0.0, "P": 0.0}, "threshold_shift_V": -1.257, "largest_force_left_eV_per_angstrom": 0.115, "dopants": {"Al": {"effective_coordination_number": 4.21, "oxygen_bond_angstrom": 1.794, "share_of_its_oxygens_on_Si": 0.36, "share_of_its_oxygens_on_Hf": 0.59}, "P": {"effective_coordination_number": 3.98, "oxygen_bond_angstrom": 1.535, "share_of_its_oxygens_on_Si": 0.12, "share_of_its_oxygens_on_Hf": 0.5}}, "Si_O_Si_bridges": 42, "oxygens_on_one_Si": 11, "O_O_bonds": 0}, "structure_from_the_learned_potentials": {"cell_angstrom": [10.5, 10.5, 29.0], "elements": "Si O Si O O Si Si O Si O O O O Si O Si O O O O Si O Si O O Si Si Si O O O O Si O O Si O O O Si O O O Si O Si O O O O O O O Si Si O O O O O O O Si Si Si O Si O O Si O O O Hf O O O Hf Hf O Hf O O O O O O O O O O Hf O O O Hf O O O Hf O O O O O Hf O O O Hf O Hf O Hf Hf O Hf O O O O O Hf Hf O Hf Hf O O O Hf O Hf Hf O O Hf O O O Hf O Hf Hf Al O O Al O O O Al O O Al O O Al Al O P O O O O P", "tags": "0000110001101111111110100001111010101101010011010100110011100000000011001221112122121221222111111121221122212212212212111222111122122112212221111111111111111111111111", "positions_angstrom": [[4.75, 7.036, 8.69], [2.42, 5.132, 5.944], [0.911, 1.338, 6.209], [9.968, 1.146, 5.44], [10.012, 0.653, 12.731], [7.231, 5.566, 9.328], [4.015, 5.354, 6.321], [6.361, 6.863, 8.9], [9.177, 10.267, 5.873], [10.198, 7.582, 9.868], [5.983, 7.634, 12.906], [8.077, 5.046, 8.042], [2.88, 4.279, 13.397], [5.25, 1.766, 13.48], [6.382, 4.376, 10.104], [2.077, 9.724, 10.988], [2.329, 4.622, 10.704], [6.437, 4.53, 15.967], [5.137, 0.529, 9.853], [1.864, 8.994, 9.529], [1.452, 4.808, 9.356], [4.184, 5.686, 7.93], [5.007, 9.393, 10.623], [8.884, 2.545, 8.154], [4.571, 6.675, 5.533], [6.017, 2.934, 6.296], [1.333, 4.062, 6.537], [6.795, 3.898, 11.643], [3.661, 9.83, 11.387], [1.28, 7.409, 14.973], [5.667, 0.242, 13.269], [9.097, 10.41, 7.513], [9.868, 4.128, 11.212], [2.568, 8.235, 5.552], [3.688, 1.673, 13.823], [8.727, 3.839, 7.181], [1.534, 0.741, 10.917], [8.368, 3.525, 11.445], [7.56, 3.459, 6.092], [9.437, 6.89, 11.132], [10.188, 4.301, 6.544], [6.745, 5.115, 12.714], [1.618, 2.688, 5.703], [0.97, 7.788, 8.905], [1.715, 6.348, 8.906], [0.076, 1.284, 11.372], [4.386, 8.223, 7.629], [0.278, 2.878, 11.647], [6.209, 0.022, 7.548], [9.648, 0.943, 10.005], [0.701, 8.116, 7.371], [10.209, 9.089, 5.352], [10.39, 4.446, 9.669], [2.903, 5.221, 12.1], [6.171, 10.5, 5.918], [0.667, 1.459, 7.808], [8.18, 6.148, 10.452], [4.431, 5.709, 11.772], [4.458, 7.955, 10.014], [5.818, 1.536, 5.457], [7.659, 10.104, 5.342], [1.819, 3.884, 8.059], [4.148, 8.184, 6.007], [5.887, 1.155, 8.658], [1.2, 8.951, 6.066], [4.926, 4.071, 5.904], [9.696, 1.158, 8.399], [5.078, 9.391, 5.417], [10.142, 5.593, 11.896], [5.482, 6.101, 12.952], [1.77, 10.483, 6.078], [5.759, 2.565, 7.867], [1.684, 9.193, 17.723], [4.321, 2.506, 23.233], [0.32, 9.51, 21.645], [5.806, 2.533, 17.4], [1.578, 4.269, 15.774], [5.325, 9.126, 14.432], [6.987, 7.756, 22.13], [4.504, 8.618, 18.426], [4.323, 6.005, 23.232], [3.178, 0.757, 23.655], [8.958, 7.893, 16.671], [5.62, 7.755, 23.603], [3.66, 5.94, 19.211], [0.323, 6.008, 21.645], [5.571, 9.509, 21.646], [6.914, 7.542, 19.98], [0.368, 4.256, 23.6], [8.097, 2.506, 21.842], [8.099, 6.007, 21.84], [5.546, 6.057, 19.571], [6.247, 7.907, 15.792], [4.349, 10.344, 15.94], [1.259, 4.3, 19.959], [5.55, 2.383, 19.489], [6.037, 2.334, 14.864], [9.712, 7.948, 19.488], [8.427, 4.257, 23.653], [0.398, 8.603, 16.294], [5.568, 2.508, 21.646], [3.179, 7.757, 23.654], [6.312, 4.243, 19.922], [1.735, 7.757, 19.981], [0.318, 2.505, 21.642], [9.572, 2.505, 23.229], [3.176, 4.257, 23.657], [9.128, 5.514, 18.798], [5.618, 4.256, 23.602], [9.575, 9.506, 23.233], [0.298, 2.182, 15.068], [9.572, 6.005, 23.23], [0.371, 0.758, 23.602], [0.382, 6.115, 19.44], [1.736, 4.257, 22.129], [2.849, 9.508, 21.843], [0.582, 9.482, 19.471], [5.571, 6.006, 21.645], [6.382, 6.263, 17.771], [9.796, 10.417, 18.244], [1.372, 0.8, 19.997], [8.429, 0.758, 23.657], [4.323, 9.507, 23.231], [6.986, 0.757, 22.131], [4.174, 1.135, 18.94], [8.174, 7.136, 18.412], [5.133, 10.308, 17.793], [5.841, 2.701, 12.226], [2.846, 2.508, 21.844], [2.85, 6.006, 21.843], [8.31, 1.15, 17.957], [5.619, 0.758, 23.604], [1.735, 0.756, 22.128], [2.648, 5.69, 14.842], [8.01, 2.504, 16.391], [8.098, 9.507, 21.849], [1.738, 7.757, 22.128], [3.757, 6.402, 16.503], [8.429, 7.754, 23.656], [0.37, 7.758, 23.601], [6.985, 4.257, 22.128], [9.05, 2.405, 19.288], [0.45, 2.525, 19.478], [2.939, 7.397, 18.1], [10.492, 0.549, 14.396], [1.042, 6.701, 17.62], [0.558, 2.811, 17.488], [7.405, 8.685, 12.454], [2.213, 6.512, 12.855], [7.094, 10.156, 17.031], [7.483, 9.301, 14.088], [1.971, 8.203, 13.493], [9.568, 9.991, 15.488], [6.531, 9.319, 11.053], [2.99, 0.711, 15.106], [4.806, 5.881, 14.417], [1.284, 8.945, 12.123], [7.928, 9.074, 15.754], [5.591, 6.23, 16.115], [2.497, 1.958, 16.251], [1.233, 2.809, 16.113], [1.529, 10.172, 14.812], [3.58, 8.49, 14.019], [8.932, 7.973, 12.158], [6.831, 0.901, 19.455], [6.588, 3.042, 16.128]]}, "structure_after_r2SCAN": {"cell_angstrom": [10.5, 10.5, 29.0], "elements": "Si O Si O O Si Si O Si O O O O Si O Si O O O O Si O Si O O Si Si Si O O O O Si O O Si O O O Si O O O Si O Si O O O O O O O Si Si O O O O O O O Si Si Si O Si O O Si O O O Hf O O O Hf Hf O Hf O O O O O O O O O O Hf O O O Hf O O O Hf O O O O O Hf O O O Hf O Hf O Hf Hf O Hf O O O O O Hf Hf O Hf Hf O O O Hf O Hf Hf O O Hf O O O Hf O Hf Hf Al O O Al O O O Al O O Al O O Al Al O P O O O O P", "tags": "0000110001101111111110100001111010101101010011010100110011100000000011001221112122121221222111111121221122212212212212111222111122122112212221111111111111111111111111", "positions_angstrom": [[4.75, 7.036, 8.69], [2.42, 5.132, 5.944], [0.911, 1.338, 6.209], [9.968, 1.146, 5.44], [9.967, 0.562, 12.684], [7.236, 5.569, 9.329], [4.015, 5.354, 6.321], [6.361, 6.863, 8.9], [9.177, 10.267, 5.873], [10.198, 7.563, 9.858], [6.032, 7.592, 12.871], [8.077, 5.046, 8.042], [2.952, 4.216, 13.317], [5.204, 1.755, 13.411], [6.395, 4.365, 10.076], [2.087, 9.696, 10.956], [2.374, 4.598, 10.662], [6.488, 4.579, 15.856], [5.182, 0.52, 9.866], [1.876, 9.007, 9.476], [1.459, 4.804, 9.354], [4.184, 5.686, 7.93], [5.024, 9.382, 10.624], [8.884, 2.545, 8.154], [4.571, 6.675, 5.533], [6.017, 2.934, 6.296], [1.333, 4.062, 6.537], [6.796, 3.868, 11.614], [3.666, 9.841, 11.349], [1.31, 7.301, 14.882], [5.751, 0.268, 13.257], [9.097, 10.41, 7.513], [9.875, 4.086, 11.209], [2.568, 8.235, 5.552], [3.635, 1.547, 13.684], [8.727, 3.839, 7.181], [1.523, 0.706, 10.912], [8.37, 3.489, 11.409], [7.56, 3.459, 6.092], [9.457, 6.865, 11.132], [10.188, 4.301, 6.544], [6.77, 5.068, 12.7], [1.618, 2.688, 5.703], [0.97, 7.788, 8.905], [1.708, 6.343, 8.898], [0.062, 1.237, 11.367], [4.386, 8.223, 7.629], [0.272, 2.83, 11.653], [6.209, 0.022, 7.548], [9.642, 0.928, 9.994], [0.701, 8.116, 7.371], [10.209, 9.089, 5.352], [10.405, 4.414, 9.671], [2.968, 5.194, 12.049], [6.171, 10.5, 5.918], [0.667, 1.459, 7.808], [8.185, 6.144, 10.453], [4.49, 5.684, 11.709], [4.452, 7.949, 10.011], [5.818, 1.536, 5.457], [7.659, 10.104, 5.342], [1.819, 3.884, 8.059], [4.148, 8.184, 6.007], [5.887, 1.155, 8.658], [1.2, 8.951, 6.066], [4.926, 4.071, 5.904], [9.696, 1.158, 8.399], [5.078, 9.391, 5.417], [10.148, 5.555, 11.887], [5.516, 6.072, 12.914], [1.77, 10.483, 6.078], [5.759, 2.565, 7.867], [1.497, 9.169, 17.603], [4.142, 2.526, 23.128], [0.142, 9.529, 21.54], [5.936, 2.59, 17.351], [1.575, 4.141, 15.672], [5.347, 9.137, 14.389], [6.808, 7.776, 22.025], [4.387, 8.559, 18.368], [4.144, 6.024, 23.127], [2.999, 0.776, 23.55], [8.863, 7.796, 16.594], [5.441, 7.774, 23.497], [3.48, 5.912, 19.114], [0.144, 6.028, 21.539], [5.392, 9.528, 21.541], [6.764, 7.562, 19.881], [0.189, 4.275, 23.494], [7.918, 2.526, 21.736], [7.92, 6.026, 21.734], [5.37, 6.088, 19.483], [6.209, 7.886, 15.752], [4.327, 10.29, 15.885], [1.086, 4.285, 19.843], [5.412, 2.409, 19.392], [5.845, 2.432, 14.815], [9.586, 7.97, 19.356], [8.248, 4.276, 23.547], [0.316, 8.401, 16.208], [5.389, 2.527, 21.541], [3.0, 7.777, 23.549], [6.132, 4.278, 19.831], [1.597, 7.77, 19.864], [0.139, 2.525, 21.537], [9.394, 2.525, 23.124], [2.998, 4.276, 23.552], [9.0, 5.509, 18.738], [5.44, 4.275, 23.497], [9.396, 9.525, 23.128], [0.278, 2.062, 14.973], [9.393, 6.025, 23.125], [0.192, 0.777, 23.496], [0.248, 6.114, 19.36], [1.557, 4.276, 22.024], [2.67, 9.527, 21.737], [0.43, 9.524, 19.367], [5.392, 6.025, 21.54], [6.256, 6.229, 17.71], [9.621, 10.596, 18.308], [1.243, 0.821, 19.912], [8.25, 0.778, 23.552], [4.144, 9.526, 23.126], [6.807, 0.776, 22.026], [4.085, 1.158, 18.729], [8.04, 7.115, 18.348], [5.073, 10.245, 17.756], [5.811, 2.688, 12.161], [2.667, 2.527, 21.739], [2.671, 6.025, 21.737], [8.134, 1.265, 17.864], [5.44, 0.778, 23.499], [1.556, 0.775, 22.022], [2.637, 5.6, 14.777], [7.988, 2.472, 16.129], [7.919, 9.526, 21.744], [1.559, 7.776, 22.023], [3.697, 6.359, 16.426], [8.25, 7.773, 23.551], [0.191, 7.777, 23.496], [6.806, 4.276, 22.023], [8.847, 2.594, 19.112], [0.25, 2.518, 19.374], [2.815, 7.369, 18.014], [10.464, 0.423, 14.344], [0.923, 6.653, 17.503], [0.539, 2.702, 17.389], [7.44, 8.655, 12.442], [2.274, 6.474, 12.803], [7.032, 10.131, 16.976], [7.5, 9.267, 14.066], [1.998, 8.199, 13.461], [9.563, 9.9, 15.478], [6.548, 9.292, 11.051], [2.961, 0.576, 14.978], [4.794, 5.864, 14.354], [1.303, 8.842, 12.035], [7.897, 9.052, 15.741], [5.54, 6.222, 16.047], [2.467, 1.816, 16.133], [1.216, 2.684, 16.018], [1.514, 10.02, 14.638], [3.618, 8.548, 13.888], [8.971, 7.952, 12.161], [6.685, 0.916, 19.386], [6.586, 3.087, 16.001]]}, "run_times": ["melt and quench of 2 cells with the learned potential PET-MAD, 64 runs (166 atoms): 2,057 to 5,194 s each on 4 vCPUs (AMD EPYC, Intel Xeon).", "r²SCAN relaxation, 127 runs (166 atoms): 99 to 726 s each on 16 vCPUs (AMD EPYC, Intel Xeon).", "HSE06 single point, 4 runs (166 atoms): 439 to 823 s each on 16 vCPUs (AMD EPYC, Intel Xeon)."]}